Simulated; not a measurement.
{"formula": "MgZrZn2", "space_group": "P4/mmm", "property": "electric field gradients and quadrupole couplings", "method": {"name": "r²SCAN", "program": "dft", "known_error": "In our tests on 74 crystals, 83 quadrupole couplings of various elements lay typically 10% from the measured ones, and within 25% four times in five, though small ones can be far off."}, "notes": ["The gradients are for atoms at rest. Vzz is the tensor's principal value of largest size. A coupling is the size of eQVzz/h, for the isotope's tabulated quadrupole moment Q (Stone, IAEA, INDC(NDS)-0833, 2021)."], "caution": "Some of these results are doubtful; see the notes after them.", "structure": {"cell": {"a": 3.127, "c": 7.242}, "sites": [["Mg", "1a", 0, 0, 0], ["Zr", "1b", 0, 0, 0.5], ["Zn", "2h", 0.5, 0.5, 0.2396]], "relaxed_in": "r²SCAN", "starting_structure": "a calculated one from the Alexandria database"}, "values": {"sites": {"Mg": {"Vzz_1e21_V_per_m2": -0.14, "asymmetry": 0.0, "isotope": "25Mg", "quadrupole_coupling_size_MHz": 0.68, "highest_NQR_line_MHz": 0.204}, "Zr": {"Vzz_1e21_V_per_m2": 3.0, "asymmetry": 0.0, "isotope": "91Zr", "quadrupole_coupling_size_MHz": 12.8, "highest_NQR_line_MHz": 3.83}, "Zn": {"Vzz_1e21_V_per_m2": -1.27, "asymmetry": 0.0, "Vzz_axis": "along c", "isotope": "67Zn", "quadrupole_coupling_size_MHz": 3.76, "highest_NQR_line_MHz": 1.13}}}, "ground_state": {"method": "r²SCAN", "program": "dft", "energy_above_hull_meV_per_atom": 62, "magnetic_order": "none"}, "notes_on_the_results": {"notes": ["At Mg and Zr, a coarser mesh of k-points may change the gradient by up to a quarter, or by 0.04 × 10²¹ V/m² where it is small.", "The remaining notes are on the crystal's structure and ground state.", "Another structure of this formula, one from Alexandria in space group P4/mmm too but with its atoms arranged differently, lies 25 meV per atom below the crystal."]}, "run_times": {"this_property": ["r²SCAN single point with electric field gradients (4 atoms, 13,750 k-points): 14 s on 16 vCPUs (AMD EPYC).", "r²SCAN single point with electric field gradients (4 atoms, 5,408 k-points): 20 s on 4 vCPUs (AMD EPYC).", "Together these used 5.1 vCPU-minutes."]}}